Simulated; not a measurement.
{"material": "amorphous Sc₀.₈Hf₀.₂O₁.₃₇N₀.₁₅ on GaN", "family": "amorphous insulators on GaN and silicon carbide", "design": {"channel": "GaN", "host": "Sc", "guest": "Hf", "share": 0.2, "nitrogen": 0.1}, "what": "one periodic stack of amorphous Sc₀.₈Hf₀.₂O₁.₃₇N₀.₁₅ and GaN(0001), with two interfaces", "formula": "Ga120Hf9Sc36H18N128O69", "method": "Quenched from the melt with the learned potential PET-MAD, and partly relaxed in r²SCAN with the channel's inner planes held. The barriers use this stack's line-up, HSE06 edges for the channel, and dielectric-dependent PBE0 edges for the vibrating glass. The channel is two mirrored halves, whose backs are capped with hydrogen and face each other across a gap.", "check_against_measurements": {"summary": "Barriers for holes were compared with 18 photoemission values from three groups, mostly of simple oxides on GaN. A change of insulator within one group's values was 0.63 eV off, against 1.03 eV for predicting no change, but among the metal oxides alone it was hardly better than predicting no change. Barriers for electrons failed the same check (1.6 eV off, no better than no change), and oxynitrides, the interface's own dipole and the other properties are unchecked.", "properties": {"barrier for holes": {"bar": "missed, with an error in a change of 0.63 eV, where 0.5 was allowed and predicting no change gives 1.03", "least_change_taken_as_resolved": "0.65 eV"}}, "failed": {"barrier for electrons": "an error in a change of 1.63 eV, against a bar of 0.50 and 1.60 for predicting no change"}}, "known_limit": "Against 12 measured cases on GaN and SiC, ten of this method's conduction edges were within about 0.8 eV, as often high as low. MgO's was about 3 eV too low, and that of an oxide of Al and Ti 1.5 eV too high. So a change in the barrier for electrons between insulators was no better than predicting none.", "caveats": ["By our own rule, a cell is partly crystallised if its cations' strongest Bragg peak is over half a perfect crystal's. Glassy ones have 0.15 to 0.4 of it, and some lie between.", "The hybrid's gaps of these glasses can miss those of real films by about 2 eV either way. Silica's is 9.9 eV against a measured 8.9 (Afanas'ev and Stesmans, 2000), and MgO's barriers on GaN are 2.3 eV for holes and 0.1 for electrons, against a measured 1.2 and 2.8 (Supardan and colleagues, 2019)."], "quench_ps": 13.8, "partly_crystallised": false, "strongest_bragg_peak_of_the_cations": 0.208, "barriers_ev": {"electrons": 1.387, "holes": 0.496}, "r2scan_gap_at_one_k_point_ev": 2.238, "largest_force_left_ev_angstrom": 0.083, "structure_from_learned_potential": {"lattice_angstrom": [[9.567, 5.524, 0.0], [-9.567, 5.524, 0.0], [0.0, 0.0, 47.208]], "sites_fractional": [["Ga", 0.0061, 0.5035, 0.594], ["Ga", 0.1704, 0.8357, 0.5933], ["Ga", 0.0024, 0.002, 0.5931], ["Ga", 0.1721, 0.3378, 0.5926], ["Ga", 0.3389, 0.6719, 0.5954], ["Ga", 0.3405, 0.1696, 0.5937], ["Ga", 0.5047, 0.5064, 0.5947], ["Ga", 0.6741, 0.8415, 0.5962], ["Ga", 0.5077, 0.0059, 0.5943], ["Ga", 0.6711, 0.3377, 0.5952], ["Ga", 0.8361, 0.67, 0.5939], ["Ga", 0.8407, 0.1732, 0.5947], ["N", 0.172, 0.6697, 0.5802], ["N", 0.3385, 0.0026, 0.5808], ["N", 0.1721, 0.1691, 0.5808], ["N", 0.3391, 0.5053, 0.5807], ["N", 0.506, 0.8385, 0.5811], ["N", 0.5046, 0.3391, 0.5812], ["N", 0.6713, 0.6725, 0.581], ["N", 0.8381, 0.005, 0.5804], ["N", 0.6714, 0.1728, 0.581], ["N", 0.8374, 0.503, 0.5814], ["N", 0.003, 0.8349, 0.5805], ["N", 0.0058, 0.3383, 0.5802], ["Ga", 0.1676, 0.6667, 0.5393], ["Ga", 0.3343, 0.0002, 0.5393], ["Ga", 0.1673, 0.1668, 0.5392], ["Ga", 0.3346, 0.5013, 0.5394], ["Ga", 0.5009, 0.8339, 0.5398], ["Ga", 0.5009, 0.3346, 0.5396], ["Ga", 0.6671, 0.6678, 0.5396], ["Ga", 0.8332, 0.0003, 0.5394], ["Ga", 0.6672, 0.1675, 0.5396], ["Ga", 0.8337, 0.5001, 0.5396], ["Ga", 0.0002, 0.8333, 0.5391], ["Ga", 0.0002, 0.3337, 0.5391], ["N", 0.0, 0.5, 0.5258], ["N", 0.1667, 0.8333, 0.5258], ["N", 0.0, 0.0, 0.5258], ["N", 0.1667, 0.3333, 0.5258], ["N", 0.3333, 0.6667, 0.5258], ["N", 0.3333, 0.1667, 0.5258], ["N", 0.5, 0.5, 0.5258], ["N", 0.6667, 0.8333, 0.5258], ["N", 0.5, 0.0, 0.5258], ["N", 0.6667, 0.3333, 0.5258], ["N", 0.8333, 0.6667, 0.5258], ["N", 0.8333, 0.1667, 0.5258], ["Ga", 0.0, 0.5, 0.4843], ["Ga", 0.1667, 0.8333, 0.4843], ["Ga", 0.0, 0.0, 0.4843], ["Ga", 0.1667, 0.3333, 0.4843], ["Ga", 0.3333, 0.6667, 0.4843], ["Ga", 0.3333, 0.1667, 0.4843], ["Ga", 0.5, 0.5, 0.4843], ["Ga", 0.6667, 0.8333, 0.4843], ["Ga", 0.5, 0.0, 0.4843], ["Ga", 0.6667, 0.3333, 0.4843], ["Ga", 0.8333, 0.6667, 0.4843], ["Ga", 0.8333, 0.1667, 0.4843], ["N", 0.1667, 0.6667, 0.4707], ["N", 0.3333, 1.0, 0.4707], ["N", 0.1667, 0.1667, 0.4707], ["N", 0.3333, 0.5, 0.4707], ["N", 0.5, 0.8333, 0.4707], ["N", 0.5, 0.3333, 0.4707], ["N", 0.6667, 0.6667, 0.4707], ["N", 0.8333, 1.0, 0.4707], ["N", 0.6667, 0.1667, 0.4707], ["N", 0.8333, 0.5, 0.4707], ["N", 0.0, 0.8333, 0.4707], ["N", 1.0, 0.3333, 0.4707], ["Ga", 0.1667, 0.6667, 0.4293], ["Ga", 0.3333, 1.0, 0.4293], ["Ga", 0.1667, 0.1667, 0.4293], ["Ga", 0.3333, 0.5, 0.4293], ["Ga", 0.5, 0.8333, 0.4293], ["Ga", 0.5, 0.3333, 0.4293], ["Ga", 0.6667, 0.6667, 0.4293], ["Ga", 0.8333, 1.0, 0.4293], ["Ga", 0.6667, 0.1667, 0.4293], ["Ga", 0.8333, 0.5, 0.4293], ["Ga", 0.0, 0.8333, 0.4293], ["Ga", 1.0, 0.3333, 0.4293], ["N", 0.0, 0.5, 0.4157], ["N", 0.1667, 0.8333, 0.4157], ["N", 0.0, 0.0, 0.4157], ["N", 0.1667, 0.3333, 0.4157], ["N", 0.3333, 0.6667, 0.4157], ["N", 0.3333, 0.1667, 0.4157], ["N", 0.5, 0.5, 0.4157], ["N", 0.6667, 0.8333, 0.4157], ["N", 0.5, 0.0, 0.4157], ["N", 0.6667, 0.3333, 0.4157], ["N", 0.8333, 0.6667, 0.4157], ["N", 0.8333, 0.1667, 0.4157], ["Ga", 0.0, 0.5, 0.3743], ["Ga", 0.1667, 0.8333, 0.3743], ["Ga", 0.0, 0.0, 0.3743], ["Ga", 0.1667, 0.3333, 0.3743], ["Ga", 0.3333, 0.6667, 0.3743], ["Ga", 0.3333, 0.1667, 0.3743], ["Ga", 0.5, 0.5, 0.3743], ["Ga", 0.6667, 0.8333, 0.3743], ["Ga", 0.5, 0.0, 0.3743], ["Ga", 0.6667, 0.3333, 0.3743], ["Ga", 0.8333, 0.6667, 0.3743], ["Ga", 0.8333, 0.1667, 0.3743], ["N", 0.1667, 0.6667, 0.3607], ["N", 0.3333, 1.0, 0.3607], ["N", 0.1667, 0.1667, 0.3607], ["N", 0.3333, 0.5, 0.3607], ["N", 0.5, 0.8333, 0.3607], ["N", 0.5, 0.3333, 0.3607], ["N", 0.6667, 0.6667, 0.3607], ["N", 0.8333, 1.0, 0.3607], ["N", 0.6667, 0.1667, 0.3607], ["N", 0.8333, 0.5, 0.3607], ["N", 0.0, 0.8333, 0.3607], ["N", 1.0, 0.3333, 0.3607], ["H", 0.3333, 1.0, 0.3391], ["H", 0.1667, 0.1667, 0.3391], ["H", 0.3333, 0.5, 0.3391], ["H", 0.5, 0.8333, 0.3391], ["H", 0.6667, 0.6667, 0.3391], ["H", 0.6667, 0.1667, 0.3391], ["H", 0.8333, 0.5, 0.3391], ["H", 0.0, 0.8333, 0.3391], ["H", 1.0, 0.3333, 0.3391], ["Ga", 0.9988, 0.4959, 0.0015], ["Ga", 0.1669, 0.8297, 0.003], ["Ga", 0.9986, 0.0009, 0.0019], ["Ga", 0.1692, 0.3326, 0.997], ["Ga", 0.3296, 0.6648, 0.0012], ["Ga", 0.3345, 0.1626, 0.9998], ["Ga", 0.4981, 0.4975, 0.9995], ["Ga", 0.6665, 0.8309, 0.002], ["Ga", 0.5007, 0.9973, 0.9989], ["Ga", 0.6699, 0.3335, 0.9981], ["Ga", 0.8351, 0.6667, 0.0005], ["Ga", 0.8344, 0.1646, 0.9988], ["N", 0.1637, 0.6621, 0.0151], ["N", 0.3357, 0.9971, 0.0141], ["N", 0.1703, 0.169, 0.0131], ["N", 0.3303, 0.4975, 0.0133], ["N", 0.4977, 0.8308, 0.0134], ["N", 0.5016, 0.3311, 0.0123], ["N", 0.6657, 0.6636, 0.0144], ["N", 0.8322, 0.0003, 0.0142], ["N", 0.6683, 0.1656, 0.0126], ["N", 0.8328, 0.4979, 0.0135], ["N", 0.0008, 0.8344, 0.0143], ["N", 0.0016, 0.329, 0.0126], ["Ga", 0.1664, 0.6658, 0.0559], ["Ga", 0.3345, 0.0003, 0.0552], ["Ga", 0.168, 0.1682, 0.0546], ["Ga", 0.3326, 0.4989, 0.0546], ["Ga", 0.4995, 0.8334, 0.055], ["Ga", 0.5007, 0.3333, 0.0543], ["Ga", 0.6663, 0.6658, 0.0552], ["Ga", 0.8332, 0.0007, 0.0554], ["Ga", 0.6671, 0.1668, 0.0543], ["Ga", 0.8326, 0.4994, 0.0549], ["Ga", 0.9997, 0.8333, 0.0555], ["Ga", 0.0008, 0.3322, 0.0545], ["N", 0.0, 0.5, 0.0686], ["N", 0.1667, 0.8333, 0.0686], ["N", 0.0, 0.0, 0.0686], ["N", 0.1667, 0.3333, 0.0686], ["N", 0.3333, 0.6667, 0.0686], ["N", 0.3333, 0.1667, 0.0686], ["N", 0.5, 0.5, 0.0686], ["N", 0.6667, 0.8333, 0.0686], ["N", 0.5, 0.0, 0.0686], ["N", 0.6667, 0.3333, 0.0686], ["N", 0.8333, 0.6667, 0.0686], ["N", 0.8333, 0.1667, 0.0686], ["Ga", 0.0, 0.5, 0.11], ["Ga", 0.1667, 0.8333, 0.11], ["Ga", 0.0, 0.0, 0.11], ["Ga", 0.1667, 0.3333, 0.11], ["Ga", 0.3333, 0.6667, 0.11], ["Ga", 0.3333, 0.1667, 0.11], ["Ga", 0.5, 0.5, 0.11], ["Ga", 0.6667, 0.8333, 0.11], ["Ga", 0.5, 0.0, 0.11], ["Ga", 0.6667, 0.3333, 0.11], ["Ga", 0.8333, 0.6667, 0.11], ["Ga", 0.8333, 0.1667, 0.11], ["N", 0.1667, 0.6667, 0.1236], ["N", 0.3333, 1.0, 0.1236], ["N", 0.1667, 0.1667, 0.1236], ["N", 0.3333, 0.5, 0.1236], ["N", 0.5, 0.8333, 0.1236], ["N", 0.5, 0.3333, 0.1236], ["N", 0.6667, 0.6667, 0.1236], ["N", 0.8333, 1.0, 0.1236], ["N", 0.6667, 0.1667, 0.1236], ["N", 0.8333, 0.5, 0.1236], ["N", 0.0, 0.8333, 0.1236], ["N", 1.0, 0.3333, 0.1236], ["Ga", 0.1667, 0.6667, 0.165], ["Ga", 0.3333, 1.0, 0.165], ["Ga", 0.1667, 0.1667, 0.165], ["Ga", 0.3333, 0.5, 0.165], ["Ga", 0.5, 0.8333, 0.165], ["Ga", 0.5, 0.3333, 0.165], ["Ga", 0.6667, 0.6667, 0.165], ["Ga", 0.8333, 1.0, 0.165], ["Ga", 0.6667, 0.1667, 0.165], ["Ga", 0.8333, 0.5, 0.165], ["Ga", 0.0, 0.8333, 0.165], ["Ga", 1.0, 0.3333, 0.165], ["N", 0.0, 0.5, 0.1786], ["N", 0.1667, 0.8333, 0.1786], ["N", 0.0, 0.0, 0.1786], ["N", 0.1667, 0.3333, 0.1786], ["N", 0.3333, 0.6667, 0.1786], ["N", 0.3333, 0.1667, 0.1786], ["N", 0.5, 0.5, 0.1786], ["N", 0.6667, 0.8333, 0.1786], ["N", 0.5, 0.0, 0.1786], ["N", 0.6667, 0.3333, 0.1786], ["N", 0.8333, 0.6667, 0.1786], ["N", 0.8333, 0.1667, 0.1786], ["Ga", 0.0, 0.5, 0.2201], ["Ga", 0.1667, 0.8333, 0.2201], ["Ga", 0.0, 0.0, 0.2201], ["Ga", 0.1667, 0.3333, 0.2201], ["Ga", 0.3333, 0.6667, 0.2201], ["Ga", 0.3333, 0.1667, 0.2201], ["Ga", 0.5, 0.5, 0.2201], ["Ga", 0.6667, 0.8333, 0.2201], ["Ga", 0.5, 0.0, 0.2201], ["Ga", 0.6667, 0.3333, 0.2201], ["Ga", 0.8333, 0.6667, 0.2201], ["Ga", 0.8333, 0.1667, 0.2201], ["N", 0.1667, 0.6667, 0.2336], ["N", 0.3333, 1.0, 0.2336], ["N", 0.1667, 0.1667, 0.2336], ["N", 0.3333, 0.5, 0.2336], ["N", 0.5, 0.8333, 0.2336], ["N", 0.5, 0.3333, 0.2336], ["N", 0.6667, 0.6667, 0.2336], ["N", 0.8333, 1.0, 0.2336], ["N", 0.6667, 0.1667, 0.2336], ["N", 0.8333, 0.5, 0.2336], ["N", 0.0, 0.8333, 0.2336], ["N", 1.0, 0.3333, 0.2336], ["H", 0.3333, 1.0, 0.2552], ["H", 0.1667, 0.1667, 0.2552], ["H", 0.3333, 0.5, 0.2552], ["H", 0.5, 0.8333, 0.2552], ["H", 0.6667, 0.6667, 0.2552], ["H", 0.6667, 0.1667, 0.2552], ["H", 0.8333, 0.5, 0.2552], ["H", 0.0, 0.8333, 0.2552], ["H", 1.0, 0.3333, 0.2552], ["O", 0.4147, 0.1236, 0.9011], ["O", 0.0228, 0.5159, 0.6334], ["Sc", 0.1365, 0.7289, 0.7654], ["O", 0.9752, 0.2893, 0.9068], ["N", 0.685, 0.6841, 0.6849], ["Sc", 0.7162, 0.1685, 0.76], ["Sc", 0.3795, 0.6984, 0.8783], ["O", 0.4915, 0.0823, 0.7479], ["O", 0.0003, 0.8133, 0.6842], ["O", 0.8264, 0.9037, 0.8018], ["Sc", 0.1432, 0.9758, 0.9455], ["N", 0.8594, 0.019, 0.6886], ["O", 0.3719, 0.8701, 0.8798], ["O", 0.1342, 0.0866, 0.912], ["Sc", 0.1655, 0.4835, 0.6538], ["Sc", 0.2835, 0.5808, 0.8095], ["Hf", 0.9284, 0.6854, 0.8875], ["Sc", 0.5053, 0.1824, 0.658], ["O", 0.673, 0.1547, 0.9114], ["O", 0.5283, 0.5347, 0.6346], ["N", 0.3458, 0.6725, 0.6356], ["O", 0.6763, 0.8382, 0.9627], ["N", 0.5099, 0.6797, 0.9111], ["O", 0.1849, 0.0131, 0.8468], ["O", 0.0362, 0.3756, 0.6886], ["O", 0.0589, 0.1162, 0.7474], ["Sc", 0.3389, 0.8423, 0.6526], ["O", 0.6303, 0.9598, 0.7387], ["Sc", 0.8508, 0.1363, 0.8767], ["O", 0.3549, 0.9932, 0.685], ["Sc", 0.0321, 0.4005, 0.7632], ["O", 0.6515, 0.2833, 0.789], ["Sc", 0.8564, 0.6933, 0.7132], ["O", 0.4658, 0.7377, 0.7943], ["Sc", 0.0083, 0.6667, 0.6546], ["O", 0.0152, 0.0021, 0.6326], ["Sc", 0.1828, 0.8516, 0.707], ["O", 0.5187, 0.0032, 0.9595], ["O", 0.0391, 0.8084, 0.7408], ["Sc", 0.207, 0.5815, 0.7148], ["O", 0.9414, 0.5288, 0.9115], ["Sc", 0.5085, 0.1585, 0.9393], ["O", 0.1238, 0.5715, 0.79], ["Sc", 0.0253, 0.1683, 0.9334], ["Hf", 0.5185, 0.6929, 0.6577], ["Hf", 0.3005, 0.0366, 0.8115], ["O", 0.6796, 0.0495, 0.8513], ["O", 0.8357, 0.5283, 0.685], ["O", 0.51, 0.3495, 0.6814], ["O", 0.0263, 0.5392, 0.7364], ["Sc", 0.8437, 0.3316, 0.9342], ["O", 0.9766, 0.1147, 0.8461], ["O", 0.1775, 0.3407, 0.9559], ["Sc", 0.7132, 0.0438, 0.6568], ["Sc", 0.6426, 0.8791, 0.8162], ["O", 0.1939, 0.2213, 0.6902], ["O", 0.5603, 0.7591, 0.8524], ["O", 0.6529, 0.3477, 0.6347], ["Sc", 0.2408, 0.279, 0.7646], ["O", 0.8426, 0.183, 0.6326], ["O", 0.8841, 0.2533, 0.7918], ["O", 0.6573, 0.1656, 0.6854], ["O", 0.1574, 0.8135, 0.9638], ["Sc", 0.2254, 0.0097, 0.8867], ["Sc", 0.8353, 0.3586, 0.7051], ["Hf", 0.1196, 0.6524, 0.9379], ["Sc", 0.9787, 0.9443, 0.8314], ["O", 0.996, 0.4894, 0.962], ["O", 0.8732, 0.8036, 0.8624], ["N", 0.791, 0.9667, 0.9046], ["O", 0.4178, 0.3646, 0.7413], ["O", 0.3425, 0.1664, 0.6335], ["O", 0.1732, 0.6914, 0.6815], ["Sc", 0.9548, 0.9215, 0.7651], ["Sc", 0.5273, 0.2743, 0.7579], ["O", 0.6783, 0.3192, 0.9585], ["O", 0.8276, 0.6727, 0.9622], ["O", 0.2133, 0.5854, 0.9087], ["O", 0.481, 0.1184, 0.837], ["O", 0.1009, 0.8179, 0.9102], ["Sc", 0.1776, 0.1687, 0.6488], ["Sc", 0.0447, 0.4819, 0.8755], ["O", 0.1907, 0.3703, 0.7971], ["O", 0.6216, 0.0253, 0.7944], ["O", 0.1807, 0.3357, 0.6324], ["N", 0.2937, 0.7835, 0.7355], ["Hf", 0.6691, 0.5118, 0.6599], ["O", 0.2284, 0.5473, 0.8507], ["Sc", 0.3755, 0.3913, 0.7021], ["O", 0.2977, 0.8748, 0.7926], ["Hf", 0.6666, 0.6691, 0.9434], ["O", 0.5107, 0.0175, 0.6348], ["O", 0.3429, 0.5451, 0.6869], ["O", 0.2941, 0.6537, 0.9616], ["Hf", 0.6935, 0.7835, 0.8838], ["O", 0.0116, 0.0217, 0.963], ["O", 0.8877, 0.242, 0.7341], ["Sc", 0.0147, 0.2764, 0.8224], ["Sc", 0.454, 0.8836, 0.768], ["O", 0.9918, 0.6113, 0.8585], ["O", 0.0856, 0.9361, 0.7966], ["O", 0.1859, 0.4024, 0.7381], ["Sc", 0.5234, 0.0579, 0.875], ["O", 0.3446, 0.194, 0.7857], ["O", 0.3306, 0.1256, 0.9611], ["O", 0.7934, 0.7963, 0.7394], ["O", 0.5327, 0.8574, 0.6838], ["Hf", 0.0119, 0.1938, 0.7095], ["Sc", 0.6865, 0.1944, 0.8205], ["Sc", 0.8591, 0.8629, 0.6578], ["O", 0.7088, 0.3356, 0.7356], ["Hf", 0.3423, 0.5359, 0.938], ["O", 0.1712, 0.8235, 0.6326], ["Sc", 0.5122, 0.002, 0.71], ["Sc", 0.6987, 0.8613, 0.7124], ["N", 0.4898, 0.5172, 0.9602], ["Sc", 0.6786, 0.9898, 0.9373], ["O", 0.9079, 0.319, 0.8509], ["O", 0.7394, 0.6434, 0.9045], ["O", 0.845, 0.1631, 0.9582], ["O", 0.8403, 0.6703, 0.6345], ["N", 0.6869, 0.8542, 0.6363]]}, "structure_after_r2scan": {"lattice_angstrom": [[9.567, 5.524, 0.0], [-9.567, 5.524, 0.0], [0.0, 0.0, 47.208]], "sites_fractional": [["Ga", 0.0029, 0.5026, 0.5941], ["Ga", 0.1672, 0.8341, 0.5935], ["Ga", 0.999, 0.0006, 0.5931], ["Ga", 0.1692, 0.3372, 0.5927], ["Ga", 0.3355, 0.6708, 0.5955], ["Ga", 0.3371, 0.1684, 0.5937], ["Ga", 0.5021, 0.5058, 0.5947], ["Ga", 0.6706, 0.8405, 0.5964], ["Ga", 0.504, 0.0045, 0.5945], ["Ga", 0.6676, 0.3364, 0.5954], ["Ga", 0.8328, 0.6689, 0.5941], ["Ga", 0.837, 0.1716, 0.5946], ["N", 0.1687, 0.6687, 0.5802], ["N", 0.3353, 0.0015, 0.5808], ["N", 0.169, 0.1683, 0.5809], ["N", 0.3364, 0.5043, 0.5807], ["N", 0.5029, 0.8378, 0.5812], ["N", 0.5016, 0.3381, 0.5812], ["N", 0.6687, 0.6717, 0.581], ["N", 0.8354, 0.004, 0.5803], ["N", 0.668, 0.1717, 0.581], ["N", 0.8343, 0.5019, 0.5816], ["N", 0.0002, 0.8339, 0.5806], ["N", 0.0029, 0.3374, 0.5803], ["Ga", 0.1674, 0.6667, 0.5394], ["Ga", 0.3339, 0.9999, 0.5394], ["Ga", 0.167, 0.1668, 0.5393], ["Ga", 0.3343, 0.5013, 0.5395], ["Ga", 0.5006, 0.8339, 0.54], ["Ga", 0.5006, 0.3345, 0.5397], ["Ga", 0.667, 0.6679, 0.5398], ["Ga", 0.8328, 0.0001, 0.5395], ["Ga", 0.6667, 0.1673, 0.5397], ["Ga", 0.8334, 0.5, 0.5398], ["Ga", 0.9999, 0.8331, 0.5393], ["Ga", 1.0, 0.3337, 0.5392], ["N", 0.0, 0.5, 0.5258], ["N", 0.1667, 0.8333, 0.5258], ["N", 0.0, 0.0, 0.5258], ["N", 0.1667, 0.3333, 0.5258], ["N", 0.3333, 0.6667, 0.5258], ["N", 0.3333, 0.1667, 0.5258], ["N", 0.5, 0.5, 0.5258], ["N", 0.6667, 0.8333, 0.5258], ["N", 0.5, 0.0, 0.5258], ["N", 0.6667, 0.3333, 0.5258], ["N", 0.8333, 0.6667, 0.5258], ["N", 0.8333, 0.1667, 0.5258], ["Ga", 0.0, 0.5, 0.4843], ["Ga", 0.1667, 0.8333, 0.4843], ["Ga", 0.0, 0.0, 0.4843], ["Ga", 0.1667, 0.3333, 0.4843], ["Ga", 0.3333, 0.6667, 0.4843], ["Ga", 0.3333, 0.1667, 0.4843], ["Ga", 0.5, 0.5, 0.4843], ["Ga", 0.6667, 0.8333, 0.4843], ["Ga", 0.5, 0.0, 0.4843], ["Ga", 0.6667, 0.3333, 0.4843], ["Ga", 0.8333, 0.6667, 0.4843], ["Ga", 0.8333, 0.1667, 0.4843], ["N", 0.1667, 0.6667, 0.4707], ["N", 0.3333, 1.0, 0.4707], ["N", 0.1667, 0.1667, 0.4707], ["N", 0.3333, 0.5, 0.4707], ["N", 0.5, 0.8333, 0.4707], ["N", 0.5, 0.3333, 0.4707], ["N", 0.6667, 0.6667, 0.4707], ["N", 0.8333, 1.0, 0.4707], ["N", 0.6667, 0.1667, 0.4707], ["N", 0.8333, 0.5, 0.4707], ["N", 0.0, 0.8333, 0.4707], ["N", 1.0, 0.3333, 0.4707], ["Ga", 0.1667, 0.6667, 0.4293], ["Ga", 0.3333, 1.0, 0.4293], ["Ga", 0.1667, 0.1667, 0.4293], ["Ga", 0.3333, 0.5, 0.4293], ["Ga", 0.5, 0.8333, 0.4293], ["Ga", 0.5, 0.3333, 0.4293], ["Ga", 0.6667, 0.6667, 0.4293], ["Ga", 0.8333, 1.0, 0.4293], ["Ga", 0.6667, 0.1667, 0.4293], ["Ga", 0.8333, 0.5, 0.4293], ["Ga", 0.0, 0.8333, 0.4293], ["Ga", 1.0, 0.3333, 0.4293], ["N", 0.0, 0.5, 0.4157], ["N", 0.1667, 0.8333, 0.4157], ["N", 0.0, 0.0, 0.4157], ["N", 0.1667, 0.3333, 0.4157], ["N", 0.3333, 0.6667, 0.4157], ["N", 0.3333, 0.1667, 0.4157], ["N", 0.5, 0.5, 0.4157], ["N", 0.6667, 0.8333, 0.4157], ["N", 0.5, 0.0, 0.4157], ["N", 0.6667, 0.3333, 0.4157], ["N", 0.8333, 0.6667, 0.4157], ["N", 0.8333, 0.1667, 0.4157], ["Ga", 0.0, 0.5, 0.3743], ["Ga", 0.1667, 0.8333, 0.3743], ["Ga", 0.0, 0.0, 0.3743], ["Ga", 0.1667, 0.3333, 0.3743], ["Ga", 0.3333, 0.6667, 0.3743], ["Ga", 0.3333, 0.1667, 0.3743], ["Ga", 0.5, 0.5, 0.3743], ["Ga", 0.6667, 0.8333, 0.3743], ["Ga", 0.5, 0.0, 0.3743], ["Ga", 0.6667, 0.3333, 0.3743], ["Ga", 0.8333, 0.6667, 0.3743], ["Ga", 0.8333, 0.1667, 0.3743], ["N", 0.1667, 0.6667, 0.3607], ["N", 0.3333, 1.0, 0.3607], ["N", 0.1667, 0.1667, 0.3607], ["N", 0.3333, 0.5, 0.3607], ["N", 0.5, 0.8333, 0.3607], ["N", 0.5, 0.3333, 0.3607], ["N", 0.6667, 0.6667, 0.3607], ["N", 0.8333, 1.0, 0.3607], ["N", 0.6667, 0.1667, 0.3607], ["N", 0.8333, 0.5, 0.3607], ["N", 0.0, 0.8333, 0.3607], ["N", 1.0, 0.3333, 0.3607], ["H", 0.3333, 1.0, 0.3391], ["H", 0.1667, 0.1667, 0.3391], ["H", 0.3333, 0.5, 0.3391], ["H", 0.5, 0.8333, 0.3391], ["H", 0.6667, 0.6667, 0.3391], ["H", 0.6667, 0.1667, 0.3391], ["H", 0.8333, 0.5, 0.3391], ["H", 0.0, 0.8333, 0.3391], ["H", 1.0, 0.3333, 0.3391], ["Ga", 0.9968, 0.4942, 0.0014], ["Ga", 0.1649, 0.8283, 0.0023], ["Ga", 0.9966, 0.9993, 0.0017], ["Ga", 0.1672, 0.3313, 0.9978], ["Ga", 0.3277, 0.6637, 0.0007], ["Ga", 0.3325, 0.1616, 0.9997], ["Ga", 0.4964, 0.4966, 0.9993], ["Ga", 0.6643, 0.8291, 0.0017], ["Ga", 0.4986, 0.9958, 0.9991], ["Ga", 0.6671, 0.3316, 0.9981], ["Ga", 0.8329, 0.6654, 0.0001], ["Ga", 0.8319, 0.1631, 0.999], ["N", 0.162, 0.6612, 0.0147], ["N", 0.3334, 0.9956, 0.0139], ["N", 0.1684, 0.1674, 0.0132], ["N", 0.3288, 0.497, 0.0133], ["N", 0.4959, 0.8292, 0.0134], ["N", 0.4997, 0.3299, 0.0124], ["N", 0.6644, 0.6628, 0.0143], ["N", 0.8302, 0.9985, 0.0141], ["N", 0.6664, 0.1644, 0.0127], ["N", 0.8309, 0.4966, 0.0133], ["N", 0.9992, 0.8329, 0.0141], ["N", 0.9995, 0.3276, 0.0128], ["Ga", 0.1662, 0.6659, 0.0557], ["Ga", 0.334, 0.9999, 0.0551], ["Ga", 0.1677, 0.1679, 0.0547], ["Ga", 0.3325, 0.4992, 0.0546], ["Ga", 0.4992, 0.8331, 0.0549], ["Ga", 0.5005, 0.3331, 0.0542], ["Ga", 0.6663, 0.6658, 0.0551], ["Ga", 0.8329, 0.0004, 0.0553], ["Ga", 0.6668, 0.1667, 0.0543], ["Ga", 0.8323, 0.4993, 0.0547], ["Ga", 0.9994, 0.8331, 0.0553], ["Ga", 0.0004, 0.332, 0.0546], ["N", 0.0, 0.5, 0.0686], ["N", 0.1667, 0.8333, 0.0686], ["N", 0.0, 0.0, 0.0686], ["N", 0.1667, 0.3333, 0.0686], ["N", 0.3333, 0.6667, 0.0686], ["N", 0.3333, 0.1667, 0.0686], ["N", 0.5, 0.5, 0.0686], ["N", 0.6667, 0.8333, 0.0686], ["N", 0.5, 0.0, 0.0686], ["N", 0.6667, 0.3333, 0.0686], ["N", 0.8333, 0.6667, 0.0686], ["N", 0.8333, 0.1667, 0.0686], ["Ga", 0.0, 0.5, 0.11], ["Ga", 0.1667, 0.8333, 0.11], ["Ga", 0.0, 0.0, 0.11], ["Ga", 0.1667, 0.3333, 0.11], ["Ga", 0.3333, 0.6667, 0.11], ["Ga", 0.3333, 0.1667, 0.11], ["Ga", 0.5, 0.5, 0.11], ["Ga", 0.6667, 0.8333, 0.11], ["Ga", 0.5, 0.0, 0.11], ["Ga", 0.6667, 0.3333, 0.11], ["Ga", 0.8333, 0.6667, 0.11], ["Ga", 0.8333, 0.1667, 0.11], ["N", 0.1667, 0.6667, 0.1236], ["N", 0.3333, 1.0, 0.1236], ["N", 0.1667, 0.1667, 0.1236], ["N", 0.3333, 0.5, 0.1236], ["N", 0.5, 0.8333, 0.1236], ["N", 0.5, 0.3333, 0.1236], ["N", 0.6667, 0.6667, 0.1236], ["N", 0.8333, 1.0, 0.1236], ["N", 0.6667, 0.1667, 0.1236], ["N", 0.8333, 0.5, 0.1236], ["N", 0.0, 0.8333, 0.1236], ["N", 1.0, 0.3333, 0.1236], ["Ga", 0.1667, 0.6667, 0.165], ["Ga", 0.3333, 1.0, 0.165], ["Ga", 0.1667, 0.1667, 0.165], ["Ga", 0.3333, 0.5, 0.165], ["Ga", 0.5, 0.8333, 0.165], ["Ga", 0.5, 0.3333, 0.165], ["Ga", 0.6667, 0.6667, 0.165], ["Ga", 0.8333, 1.0, 0.165], ["Ga", 0.6667, 0.1667, 0.165], ["Ga", 0.8333, 0.5, 0.165], ["Ga", 0.0, 0.8333, 0.165], ["Ga", 1.0, 0.3333, 0.165], ["N", 0.0, 0.5, 0.1786], ["N", 0.1667, 0.8333, 0.1786], ["N", 0.0, 0.0, 0.1786], ["N", 0.1667, 0.3333, 0.1786], ["N", 0.3333, 0.6667, 0.1786], ["N", 0.3333, 0.1667, 0.1786], ["N", 0.5, 0.5, 0.1786], ["N", 0.6667, 0.8333, 0.1786], ["N", 0.5, 0.0, 0.1786], ["N", 0.6667, 0.3333, 0.1786], ["N", 0.8333, 0.6667, 0.1786], ["N", 0.8333, 0.1667, 0.1786], ["Ga", 0.0, 0.5, 0.2201], ["Ga", 0.1667, 0.8333, 0.2201], ["Ga", 0.0, 0.0, 0.2201], ["Ga", 0.1667, 0.3333, 0.2201], ["Ga", 0.3333, 0.6667, 0.2201], ["Ga", 0.3333, 0.1667, 0.2201], ["Ga", 0.5, 0.5, 0.2201], ["Ga", 0.6667, 0.8333, 0.2201], ["Ga", 0.5, 0.0, 0.2201], ["Ga", 0.6667, 0.3333, 0.2201], ["Ga", 0.8333, 0.6667, 0.2201], ["Ga", 0.8333, 0.1667, 0.2201], ["N", 0.1667, 0.6667, 0.2336], ["N", 0.3333, 1.0, 0.2336], ["N", 0.1667, 0.1667, 0.2336], ["N", 0.3333, 0.5, 0.2336], ["N", 0.5, 0.8333, 0.2336], ["N", 0.5, 0.3333, 0.2336], ["N", 0.6667, 0.6667, 0.2336], ["N", 0.8333, 1.0, 0.2336], ["N", 0.6667, 0.1667, 0.2336], ["N", 0.8333, 0.5, 0.2336], ["N", 0.0, 0.8333, 0.2336], ["N", 1.0, 0.3333, 0.2336], ["H", 0.3333, 1.0, 0.2552], ["H", 0.1667, 0.1667, 0.2552], ["H", 0.3333, 0.5, 0.2552], ["H", 0.5, 0.8333, 0.2552], ["H", 0.6667, 0.6667, 0.2552], ["H", 0.6667, 0.1667, 0.2552], ["H", 0.8333, 0.5, 0.2552], ["H", 0.0, 0.8333, 0.2552], ["H", 1.0, 0.3333, 0.2552], ["O", 0.3955, 0.097, 0.902], ["O", 0.0162, 0.514, 0.6334], ["Sc", 0.1224, 0.7222, 0.7658], ["O", 0.961, 0.2808, 0.907], ["N", 0.6759, 0.6819, 0.6847], ["Sc", 0.7057, 0.1637, 0.7612], ["Sc", 0.3618, 0.6675, 0.8771], ["O", 0.4802, 0.0787, 0.7485], ["O", 0.9913, 0.811, 0.6843], ["O", 0.8104, 0.8959, 0.8021], ["Sc", 0.1407, 0.9754, 0.9449], ["N", 0.8478, 0.015, 0.6887], ["O", 0.365, 0.8416, 0.8779], ["O", 0.1286, 0.0966, 0.9127], ["Sc", 0.1578, 0.4812, 0.6543], ["Sc", 0.27, 0.5713, 0.809], ["Hf", 0.923, 0.6855, 0.8875], ["Sc", 0.4965, 0.1807, 0.6584], ["O", 0.6636, 0.1472, 0.9115], ["O", 0.5223, 0.5345, 0.6343], ["N", 0.3375, 0.6701, 0.6356], ["O", 0.6683, 0.8329, 0.9625], ["N", 0.4954, 0.6572, 0.9098], ["O", 0.1708, 0.0142, 0.8463], ["O", 0.0255, 0.3722, 0.689], ["O", 0.0468, 0.1088, 0.747], ["Sc", 0.3305, 0.8395, 0.6535], ["O", 0.617, 0.9554, 0.7389], ["Sc", 0.8334, 0.1245, 0.877], ["O", 0.3445, 0.9897, 0.6855], ["Sc", 0.0228, 0.3914, 0.7641], ["O", 0.6362, 0.2726, 0.7907], ["Sc", 0.8452, 0.6904, 0.7131], ["O", 0.4489, 0.7321, 0.7941], ["Sc", 0.9999, 0.6638, 0.655], ["O", 0.0078, 0.0004, 0.6326], ["Sc", 0.1719, 0.8468, 0.7075], ["O", 0.5129, 0.9987, 0.9598], ["O", 0.0246, 0.8004, 0.7412], ["Sc", 0.1947, 0.5742, 0.715], ["O", 0.9349, 0.5279, 0.9121], ["Sc", 0.5017, 0.1506, 0.9389], ["O", 0.1116, 0.565, 0.7901], ["Sc", 0.0202, 0.1703, 0.9347], ["Hf", 0.5109, 0.6912, 0.6579], ["Hf", 0.2872, 0.0318, 0.8116], ["O", 0.6627, 0.0286, 0.8511], ["O", 0.8264, 0.5264, 0.6855], ["O", 0.4981, 0.3473, 0.6809], ["O", 0.0116, 0.5273, 0.7362], ["Sc", 0.8354, 0.3274, 0.9344], ["O", 0.9664, 0.1179, 0.8463], ["O", 0.1712, 0.3367, 0.957], ["Sc", 0.7041, 0.0431, 0.6573], ["Sc", 0.6254, 0.8692, 0.8164], ["O", 0.1826, 0.2178, 0.69], ["O", 0.5415, 0.7319, 0.8513], ["O", 0.6449, 0.345, 0.6346], ["Sc", 0.2278, 0.2696, 0.7645], ["O", 0.8336, 0.1782, 0.6324], ["O", 0.875, 0.2523, 0.7935], ["O", 0.6472, 0.1638, 0.6857], ["O", 0.1508, 0.8096, 0.963], ["Sc", 0.209, 0.0182, 0.8861], ["Sc", 0.8328, 0.3627, 0.7072], ["Hf", 0.1147, 0.6461, 0.9379], ["Sc", 0.9652, 0.9449, 0.8311], ["O", 0.9926, 0.4844, 0.962], ["O", 0.8644, 0.7998, 0.8621], ["N", 0.7694, 0.9502, 0.904], ["O", 0.4049, 0.3545, 0.7413], ["O", 0.3339, 0.1637, 0.6334], ["O", 0.1632, 0.6873, 0.6818], ["Sc", 0.94, 0.9152, 0.7652], ["Sc", 0.5176, 0.2702, 0.7591], ["O", 0.6711, 0.3131, 0.9585], ["O", 0.8216, 0.6691, 0.9618], ["O", 0.2011, 0.5697, 0.9087], ["O", 0.4642, 0.1026, 0.838], ["O", 0.0947, 0.8261, 0.9089], ["Sc", 0.1698, 0.1667, 0.6489], ["Sc", 0.025, 0.4692, 0.8764], ["O", 0.175, 0.3644, 0.7958], ["O", 0.6106, 0.0187, 0.7947], ["O", 0.1736, 0.3342, 0.6323], ["N", 0.2788, 0.7759, 0.7357], ["Hf", 0.6603, 0.5086, 0.6599], ["O", 0.1946, 0.509, 0.8494], ["Sc", 0.3634, 0.3868, 0.7025], ["O", 0.2816, 0.8707, 0.792], ["Hf", 0.6614, 0.6651, 0.9427], ["O", 0.502, 0.0152, 0.6348], ["O", 0.3317, 0.5411, 0.6869], ["O", 0.29, 0.65, 0.9612], ["Hf", 0.6783, 0.7678, 0.8826], ["O", 0.0069, 0.0172, 0.9629], ["O", 0.8771, 0.235, 0.7351], ["Sc", 0.0095, 0.2881, 0.8248], ["Sc", 0.4404, 0.8799, 0.768], ["O", 0.9858, 0.6078, 0.8591], ["O", 0.0736, 0.9372, 0.7965], ["O", 0.1752, 0.3947, 0.7377], ["Sc", 0.5038, 0.0333, 0.8748], ["O", 0.3345, 0.1911, 0.7866], ["O", 0.3271, 0.1241, 0.9611], ["O", 0.7797, 0.7907, 0.7394], ["O", 0.5218, 0.8553, 0.6836], ["Hf", 0.0009, 0.1893, 0.7097], ["Sc", 0.6766, 0.1866, 0.8218], ["Sc", 0.852, 0.8624, 0.6582], ["O", 0.6997, 0.3311, 0.7372], ["Hf", 0.3352, 0.5269, 0.9381], ["O", 0.1638, 0.8199, 0.6327], ["Sc", 0.5044, 0.0028, 0.7102], ["Sc", 0.6868, 0.8578, 0.7127], ["N", 0.486, 0.5138, 0.9602], ["Sc", 0.6728, 0.9867, 0.9376], ["O", 0.8777, 0.3069, 0.8523], ["O", 0.7313, 0.6346, 0.904], ["O", 0.8394, 0.1601, 0.9585], ["O", 0.8331, 0.6675, 0.6345], ["N", 0.6785, 0.8523, 0.6364]]}, "definitions": "The barrier for holes is the channel's valence edge less the insulator's, and that for electrons is the insulator's conduction edge less the channel's. By our own rule, the glass's valence edge passes over one filled level for every 20 anions, which in oxides usually puts it 0.2 to 0.7 eV under the highest, and with nitrogen can put it further. Its conduction edge passes over up to as many empty levels that are spread over fewer than ten atoms.", "run_times": ["r²SCAN and HSE06 on the channel's crystal (4 atoms): 11 s on 16 vCPUs (Intel Xeon).", "melt, quench and vibrations of the glass with PET-MAD, 6 runs (101 atoms): 1,634 to 2,618 s each on 4 vCPUs (AMD EPYC).", "r²SCAN relaxation of the glass in the DFT code, 6 runs (101 atoms): 165 to 549 s each on 16 vCPUs (Intel Xeon).", "levels of the glass in the DFT code, once with HSE06 and twice with dielectric-dependent PBE0, 6 runs (101 atoms): 316 to 961 s each on 16 vCPUs (Intel Xeon).", "melt and quench of the insulator on the channel with PET-MAD, 10 runs (290 atoms): 712 to 1,581 s each on 16 vCPUs (AMD EPYC, Intel Xeon).", "r²SCAN relaxation of the stack in the DFT code, 10 runs (380 atoms): 387 to 1,246 s each on 16 vCPUs (Intel Xeon)."]}